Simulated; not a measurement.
{"formula": "MgZn2WO6", "space_group": "R3", "property": "large polarons", "method": {"name": "r²SCAN, by Fröhlich's model and Feynman's solution of it, from the band masses, the Born charges and the vibrations at Γ", "program": "dft", "known_error": "In our tests on six simple semiconductors and halides, the electrons' coupling lay within 20% of the value that follows from measurements in five (listed by Devreese, arXiv:cond-mat/0004497) and was half of it in CuCl (whose measured phonon we took from memory), and holes, edges of d or f bands and compounds of Pb, Bi or Po weren't tested."}, "notes": ["Spin–orbit coupling is left out. Where an edge is made of the levels of W, other than s levels, it can change that carrier's mass severalfold, and the other values change with the mass.", "Masses are in electron masses, at the polar phonons' energy from each band edge, and α is the Fröhlich coupling. The model leaves out short-range forces, which can trap a carrier whatever its α.", "Here k is in the reciprocal vectors of the cell that is given.", "The remaining notes are on the crystal's structure and ground state.", "In a wide-gap oxide of Ti, V, Nb, Ta, Mo or W, the gap in r²SCAN is typically 0 to 15% below the measured edge of absorption, by our tests."], "caution": "Some of these results are doubtful; see the notes after them.", "values": {"electron_frohlich_coupling": 3.35, "electron_polaron_binding_meV": 241, "electron_polaron_mass_m_e": 4.1, "hole_frohlich_coupling": 3.84, "hole_polaron_binding_meV": 278, "hole_polaron_mass_m_e": 6.6, "mean_longitudinal_polar_phonon_meV": 69}, "structure": {"cell": {"a": 5.166, "c": 13.817}, "sites": [["Mg", "3a", 0, 0, 0], ["Zn", "3a", 0, 0, 0.2451], ["Zn", "3a", 0, 0, 0.709], ["W", "3a", 0, 0, 0.4974], ["O", "9b", 0.0178, 0.7167, 0.5931], ["O", "9b", 0.0376, 0.3449, 0.0958]], "relaxed_in": "r²SCAN", "starting_structure": "a calculated one from the Alexandria database"}, "ground_state": {"method": "r²SCAN", "program": "dft", "energy_above_hull_meV_per_atom": 65, "magnetic_order": "none"}, "notes_on_the_results": {"notes": ["ε∞ is 4.63 and ε₀ is 23.1, and 1/ε∞ − 1/ε₀, as a mean over directions, is 0.170. The longitudinal polar modes that screen most lie between 36 and 97 meV.", "Electrons, at the zone-boundary point k = (0.5, 0, 0.5): the conductivity mass is 1.8, and α uses ⟨√m⟩² = 1.8. Summed over the polar modes, α is 3.35, and with a mean phonon of 68 meV the length √(ħ/2mω) is 5.6 Å. The polaron is bound by 241 meV, and its mass is 4.1. With the band's anisotropy, the coupling adds to the polaron's mass, to first order, as α = 3.85 would in a round band. By direction and band, the masses run from about 0.95 to 6.5 or more, so one mass stands for them only roughly. So heavy a carrier, with so short a length, may really be a small polaron, which this model doesn't describe. The band is no ellipsoid, and by a rough estimate its warping could change the polaron's mass by a tenth to a fifth.", "Holes, at a point near k = (0, 0, 0.57): the conductivity mass is 2.6, and α uses ⟨√m⟩² = 2.4. Summed over the polar modes, α is 3.84, and with a mean phonon of 69 meV the length √(ħ/2mω) is 4.8 Å. The polaron is bound by 278 meV, and its mass is 6.6. By direction and band, the masses run from about 1.8 to 6.3 or more, so one mass stands for them only roughly. So heavy a carrier, with so short a length, may really be a small polaron, which this model doesn't describe.", "Each band within 0.12 eV of an edge is calculated out to 0.4 Å⁻¹ from it, and interpolated smoothly between the calculated directions. The conductivity mass is from the carriers' mean squared speed in those bands, by Boltzmann's weights. Their kT is set to two fifths of the phonons' energy, so that a parabolic band's current would be carried at that energy.", "For the coupling and the range of masses, a band is taken as a parabola in each direction, which understates α and the polaron's mass where it flattens further out. Where it doesn't reach the phonons' energy, the parabola is fitted where it comes nearest to that, and is rough. In the coupling, a split-off band counts by its Boltzmann factor at 300 K, or is left out if it's over 0.04 eV away and flat in some direction. A polaron's mass is the conductivity mass times the factor that Feynman's whole solution gives for the ellipsoid that best fits its band."]}, "run_times": {"this_property": ["r²SCAN DFPT Γ-point phonons, permittivity and Born charges with their ground state (10 atoms, 98 k-points, further k-points of its own for the field's response): 35 s on 16 vCPUs (Intel Xeon).", "r²SCAN single point with band energies, 6 runs (10 atoms, 98 k-points): from 8 s (bands at 15 k-points) to 55 s (bands at 189 k-points) on 4 vCPUs (Intel Xeon), summing to 2.2 min.", "r²SCAN single point with band energies, 4 runs (10 atoms, 98 k-points, bands at 15 k-points): 10 to 19 s each on 4 vCPUs (Intel Xeon), summing to 55 s.", "Together these used 22 vCPU-minutes."]}}